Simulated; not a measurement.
{"material": "amorphous SiO₂/largely crystalline HfO₂ with an oxide layer of 75% Sc and 25% Gd", "family": "dipole layers between amorphous silica and largely crystalline hafnia", "design": {"dopant": "Sc", "codopant": "Gd", "share": 25}, "added_cations_1e14_per_cm2": {"Gd": 1.81, "Sc": 5.44}, "method": "Learned potentials made this structure. NEP89 quenched the two films, and PET-MAD relaxed them, and then, with every mass set to 25 u, melted the middle of the stack at 5000 K, held it at 3200 K for 4.5 ps, cooled it to 1400 K in 9 ps and then to 100 K, and relaxed it. r²SCAN in VASP at 420 eV (PAW, Γ point, dipole correction) then relaxed it for up to 12 steps, towards 0.12 eV/Å. Atoms tagged 0 stayed where the potentials put them, and those tagged 2 moved as one body. A threshold shift is the vacuum step of a blank, which is the same stack with a layer of HfO₂, less this stack's. The learned potential is poor for open 4f shells, so it melted Y in place of Gd, and only the DFT relaxation tells the two apart. There Gd is trivalent, with its 4f electrons held in the core, so their levels are left out of the gap. Our DFT code has no PAW file of Eu, Gd or Yb with 4f in the core, so VASP calculated these cells. The undoped ones are our DFT code's.", "check_against_measurements": "This method missed its check: for six elements, differences between mean shifts were 0.32 V off, where 0.25 was allowed and predicting no change gives 0.44. That supports a large change's direction, and not its size. The other quantities are unchecked. Measured with Gd alone, in other stacks: about −0.35 V from a cap of unknown dose, though +0.11 V without the gate's silicon overlayer (Caraveo-Frescas et al., Applied Physics Letters, 2012). Measured with Sc alone, in other stacks: −0.05 V for a whole film of its oxide, with fixed charge taken out (Adachi et al., ECS Transactions 11(4), 157, 2007).", "limits": "There is no silicon channel, gate metal or fixed charge, and the layer was put at the interface by hand. The potentials have no explicit long-range electrostatics. PET-MAD's energies favour large dipoles more than r²SCAN's do, so it probably exaggerates differences between layers. The slab's free faces can set its gap. The melt's height is fixed by an assumed volume for each oxide, which the added thickness mostly repeats.", "note": "This is one small glass. Its step scatters from glass to glass by 0.6 to 1.2 V, depending on the layer, so only the mean of many is a prediction. A state's shares are of its weight inside VASP's PAW spheres, and another division would give other shares.", "zero_of_the_shifts": "The blank only adds HfO₂ to HfO₂, which should shift nothing, yet its vacuum step lies 0.26 ± 0.05 V from that of the stack with no layer, for an unknown cause. So the zero of these shifts is unsure by about that much, and those from the blank were mostly more negative than the measured ones.", "threshold_shift_of_all_cells_V": {"mean": -0.302, "standard_error": 0.073, "cells": 128, "mean_from_the_stack_with_no_layer": -0.037}, "r2SCAN": {"vacuum_step_hafnia_less_silica_eV": -0.986, "slab_gap_eV": 4.186, "highest_filled_state_shares": {"O": 0.94, "Si": 0.0, "Hf": 0.06, "Sc": 0.0, "Gd": 0.0}, "lowest_empty_state_shares": {"O": 0.1, "Si": 0.0, "Hf": 0.4, "Sc": 0.45, "Gd": 0.05}, "threshold_shift_V": -0.839, "largest_force_left_eV_per_angstrom": 0.122, "dopants": {"Gd": {"effective_coordination_number": 6.03, "oxygen_bond_angstrom": 2.353, "share_of_its_oxygens_on_Si": 0.0, "share_of_its_oxygens_on_Hf": 0.85}, "Sc": {"effective_coordination_number": 4.5, "oxygen_bond_angstrom": 2.064, "share_of_its_oxygens_on_Si": 0.35, "share_of_its_oxygens_on_Hf": 0.55}}, "Si_O_Si_bridges": 45, "oxygens_on_one_Si": 6, "O_O_bonds": 0}, "structure_from_the_learned_potentials": {"cell_angstrom": [10.5, 10.5, 29.0], "elements": "O Si O O O O O O Si Si O O O Si O O O Si O O Si O O O Si Si O Si Si Si Si O O O O O O Si Si O Si O Si O O O O O Si Si O O O Si O O O Si O O Si O Si O O Si Si O O O O O Hf O O O Hf O O O O O O O O O Hf O Hf O O O O O O O Hf O O O O O Hf O Hf O O O Hf O Hf Hf Hf O O O Hf O Hf Hf O O O Hf Hf O Hf O Hf O O Hf O O O Hf O Hf Hf Hf O Hf O O O O Sc O Sc Gd O O Sc O O Sc O Sc O O O O Gd Sc", "tags": "11000011000111110101000110110001100010001001010111000100100101010110100021211122221122221212212211122111121222221212111121122122212211111212211111111111111111111111", "positions_angstrom": [[9.437, 3.627, 12.154], [0.743, 1.219, 9.408], [7.84, 9.416, 5.772], [8.157, 5.403, 7.562], [1.144, 0.239, 6.019], [3.814, 4.537, 5.76], [6.736, 8.842, 10.374], [7.076, 0.899, 9.613], [5.002, 1.686, 6.295], [2.759, 5.348, 6.722], [5.724, 2.92, 5.549], [5.76, 1.483, 12.436], [4.786, 0.057, 10.302], [6.262, 0.49, 13.597], [7.201, 5.072, 11.831], [5.607, 7.153, 12.125], [7.448, 3.324, 9.07], [8.794, 4.964, 11.513], [1.737, 1.59, 8.141], [2.425, 9.944, 12.989], [8.158, 5.497, 5.934], [0.932, 2.723, 5.821], [3.029, 6.828, 6.141], [9.148, 5.036, 9.934], [9.589, 7.91, 11.794], [9.995, 9.21, 8.825], [9.595, 6.293, 12.039], [0.451, 3.041, 11.841], [6.322, 9.556, 6.338], [4.019, 7.942, 6.757], [8.679, 4.283, 8.612], [5.266, 5.594, 10.107], [9.804, 8.494, 10.308], [1.177, 5.092, 6.621], [6.14, 9.698, 7.956], [0.122, 8.522, 5.776], [0.798, 1.634, 12.637], [4.744, 5.787, 8.619], [5.435, 4.437, 6.003], [9.903, 0.354, 8.874], [5.629, 5.547, 11.7], [5.652, 0.36, 5.678], [0.051, 3.935, 6.399], [4.56, 4.844, 12.64], [9.838, 3.474, 7.794], [5.194, 2.673, 10.256], [8.956, 8.503, 7.812], [1.462, 0.225, 10.509], [1.968, 0.644, 12.022], [6.296, 2.254, 9.142], [4.578, 7.365, 8.193], [5.369, 8.294, 5.925], [9.338, 4.465, 5.445], [6.571, 8.413, 11.911], [8.583, 6.984, 5.534], [2.973, 9.179, 6.666], [0.403, 2.574, 10.247], [1.333, 9.26, 6.623], [5.412, 1.902, 7.84], [3.234, 1.646, 11.764], [9.041, 8.372, 6.19], [5.896, 9.478, 12.934], [1.845, 1.586, 6.522], [7.322, 5.152, 17.98], [5.596, 4.886, 7.566], [4.713, 1.453, 11.209], [6.147, 10.078, 9.512], [3.397, 1.702, 6.112], [10.441, 8.486, 13.015], [3.217, 5.222, 8.305], [0.969, 8.95, 8.18], [6.674, 5.241, 5.305], [6.509, 7.712, 23.269], [3.978, 2.455, 20.008], [10.465, 5.974, 23.642], [6.142, 7.969, 17.958], [10.344, 8.953, 17.065], [9.332, 2.538, 19.95], [2.407, 9.47, 23.69], [5.212, 9.461, 23.639], [2.726, 4.215, 21.866], [0.006, 4.226, 21.679], [6.219, 9.383, 20.031], [0.245, 7.574, 15.536], [2.408, 5.964, 23.683], [7.981, 0.716, 21.878], [6.507, 0.713, 23.266], [7.653, 9.466, 23.695], [0.486, 4.24, 19.586], [0.012, 0.717, 21.682], [8.754, 8.053, 18.047], [10.457, 2.477, 23.633], [2.731, 0.715, 21.874], [10.191, 4.331, 17.666], [5.262, 7.707, 21.68], [7.984, 7.72, 21.884], [7.668, 9.598, 18.768], [8.219, 6.406, 15.903], [3.745, 9.536, 20.098], [5.255, 4.212, 21.673], [2.401, 2.469, 23.684], [4.552, 0.2, 17.72], [1.5, 7.68, 19.708], [1.578, 5.841, 20.188], [5.038, 0.723, 19.615], [0.014, 7.731, 21.69], [2.935, 1.797, 16.411], [7.978, 4.221, 21.872], [3.846, 5.964, 22.156], [7.648, 2.466, 23.684], [9.096, 5.97, 22.168], [1.258, 4.218, 23.262], [1.384, 3.088, 16.64], [5.261, 0.708, 21.678], [8.78, 9.378, 15.67], [5.21, 5.957, 23.634], [6.252, 6.466, 16.681], [7.315, 1.913, 16.362], [4.869, 7.877, 19.533], [9.124, 6.048, 17.87], [5.206, 2.465, 23.631], [4.44, 5.935, 20.01], [6.916, 1.049, 19.014], [1.264, 7.72, 23.272], [1.258, 0.719, 23.267], [4.52, 5.577, 17.161], [3.847, 9.465, 22.161], [7.653, 5.963, 23.693], [9.091, 2.47, 22.159], [10.315, 2.29, 15.726], [10.463, 9.478, 23.653], [3.842, 2.466, 22.154], [5.43, 3.065, 17.918], [9.258, 0.35, 17.756], [9.151, 9.696, 20.084], [8.864, 0.973, 15.594], [1.069, 2.223, 18.665], [6.504, 4.214, 23.261], [10.414, 0.815, 19.473], [9.1, 9.47, 22.173], [2.732, 7.718, 21.877], [4.151, 4.271, 18.889], [2.295, 4.393, 18.171], [9.422, 5.644, 19.836], [7.814, 0.727, 13.886], [0.931, 10.156, 15.851], [5.082, 1.645, 16.466], [2.801, 7.046, 14.031], [2.631, 10.331, 17.044], [7.68, 2.96, 18.247], [5.266, 0.415, 14.86], [3.088, 7.669, 18.515], [2.736, 5.061, 13.466], [1.119, 9.739, 18.606], [0.617, 7.137, 17.976], [4.382, 8.444, 14.27], [5.732, 7.373, 15.026], [1.469, 8.783, 14.336], [1.494, 4.191, 12.237], [8.077, 8.197, 12.468], [2.101, 4.559, 15.394], [3.126, 8.763, 15.846], [2.505, 6.478, 16.582], [8.942, 7.738, 14.612]]}, "structure_after_r2SCAN": {"cell_angstrom": [10.5, 10.5, 29.0], "elements": "O Si O O O O O O Si Si O O O Si O O O Si O O Si O O O Si Si O Si Si Si Si O O O O O O Si Si O Si O Si O O O O O Si Si O O O Si O O O Si O O Si O Si O O Si Si O O O O O Hf O O O Hf O O O O O O O O O Hf O Hf O O O O O O O Hf O O O O O Hf O Hf O O O Hf O Hf Hf Hf O O O Hf O Hf Hf O O O Hf Hf O Hf O Hf O O Hf O O O Hf O Hf Hf Hf O Hf O O O O Sc O Sc Gd O O Sc O O Sc O Sc O O O O Gd Sc", "tags": "11000011000111110101000110110001100010001001010111000100100101010110100021211122221122221212212211122111121222221212111121122122212211111212211111111111111111111111", "positions_angstrom": [[9.448, 3.611, 12.157], [0.743, 1.218, 9.403], [7.84, 9.416, 5.772], [8.157, 5.403, 7.562], [1.144, 0.239, 6.019], [3.814, 4.537, 5.76], [6.729, 8.807, 10.305], [7.076, 0.896, 9.62], [5.002, 1.686, 6.295], [2.759, 5.348, 6.722], [5.724, 2.92, 5.549], [5.762, 1.503, 12.423], [4.783, 0.076, 10.291], [6.325, 0.444, 13.497], [7.228, 5.056, 11.815], [5.626, 7.113, 12.07], [7.448, 3.324, 9.07], [8.82, 4.951, 11.514], [1.737, 1.59, 8.141], [2.505, 9.967, 12.933], [8.158, 5.497, 5.934], [0.932, 2.723, 5.821], [3.029, 6.828, 6.141], [9.161, 5.03, 9.933], [9.613, 7.892, 11.752], [9.995, 9.21, 8.825], [9.628, 6.279, 12.036], [0.461, 3.04, 11.819], [6.322, 9.556, 6.338], [4.019, 7.942, 6.757], [8.679, 4.283, 8.612], [5.29, 5.568, 10.086], [9.818, 8.464, 10.272], [1.177, 5.092, 6.621], [6.14, 9.698, 7.956], [0.122, 8.522, 5.776], [0.816, 1.638, 12.619], [4.744, 5.787, 8.619], [5.435, 4.437, 6.003], [9.903, 0.354, 8.874], [5.655, 5.51, 11.674], [5.652, 0.36, 5.678], [0.051, 3.935, 6.399], [4.595, 4.788, 12.605], [9.838, 3.474, 7.794], [5.201, 2.694, 10.242], [8.956, 8.503, 7.812], [1.476, 0.229, 10.494], [1.997, 0.666, 11.997], [6.301, 2.253, 9.137], [4.578, 7.365, 8.193], [5.369, 8.294, 5.925], [9.338, 4.465, 5.445], [6.585, 8.362, 11.837], [8.583, 6.984, 5.534], [2.973, 9.179, 6.666], [0.389, 2.57, 10.232], [1.333, 9.26, 6.623], [5.412, 1.902, 7.84], [3.234, 1.697, 11.734], [9.041, 8.372, 6.19], [5.918, 9.477, 12.79], [1.845, 1.586, 6.522], [7.37, 5.192, 17.876], [5.596, 4.886, 7.566], [4.715, 1.48, 11.195], [6.139, 10.079, 9.506], [3.397, 1.702, 6.112], [10.458, 8.517, 12.941], [3.217, 5.222, 8.305], [0.969, 8.95, 8.18], [6.674, 5.241, 5.305], [6.604, 7.71, 23.06], [4.083, 2.453, 19.806], [10.56, 5.972, 23.433], [6.184, 7.978, 17.77], [10.385, 8.94, 16.944], [9.433, 2.536, 19.767], [2.502, 9.468, 23.48], [5.307, 9.459, 23.43], [2.821, 4.212, 21.656], [0.101, 4.223, 21.47], [6.293, 9.386, 19.83], [0.286, 7.569, 15.436], [2.503, 5.962, 23.474], [8.077, 0.713, 21.669], [6.603, 0.711, 23.056], [7.749, 9.464, 23.486], [0.568, 4.235, 19.41], [0.108, 0.715, 21.473], [8.799, 8.04, 17.89], [10.553, 2.475, 23.424], [2.827, 0.713, 21.665], [10.256, 4.348, 17.51], [5.358, 7.705, 21.471], [8.079, 7.718, 21.675], [7.72, 9.606, 18.566], [8.274, 6.345, 15.783], [3.847, 9.548, 19.913], [5.35, 4.209, 21.464], [2.497, 2.467, 23.475], [4.559, 0.24, 17.557], [1.539, 7.657, 19.582], [1.652, 5.822, 20.02], [5.111, 0.702, 19.431], [0.109, 7.729, 21.48], [2.987, 1.84, 16.199], [8.073, 4.219, 21.663], [3.941, 5.962, 21.947], [7.744, 2.464, 23.475], [9.191, 5.968, 21.959], [1.353, 4.216, 23.053], [1.429, 3.105, 16.474], [5.356, 0.706, 21.468], [8.797, 9.345, 15.569], [5.306, 5.955, 23.425], [6.314, 6.457, 16.534], [7.386, 1.861, 16.141], [4.936, 7.868, 19.346], [9.181, 6.051, 17.742], [5.302, 2.463, 23.422], [4.506, 5.928, 19.82], [6.961, 1.043, 18.777], [1.359, 7.718, 23.063], [1.354, 0.716, 23.058], [4.582, 5.591, 17.012], [3.942, 9.463, 21.952], [7.749, 5.96, 23.484], [9.187, 2.468, 21.95], [10.335, 2.318, 15.609], [10.559, 9.476, 23.444], [3.937, 2.463, 21.945], [5.509, 3.101, 17.685], [9.321, 0.356, 17.586], [9.204, 9.711, 19.886], [8.961, 0.927, 15.433], [1.134, 2.176, 18.434], [6.599, 4.212, 23.052], [10.47, 0.805, 19.291], [9.195, 9.468, 21.964], [2.828, 7.715, 21.668], [4.234, 4.27, 18.7], [2.365, 4.367, 18.016], [9.511, 5.65, 19.685], [7.886, 0.648, 13.734], [0.902, 10.186, 15.712], [5.14, 1.661, 16.298], [2.857, 7.086, 13.957], [2.625, 10.42, 16.925], [7.792, 2.962, 18.01], [5.34, 0.281, 14.769], [3.136, 7.669, 18.412], [2.756, 5.103, 13.373], [1.162, 9.728, 18.472], [0.656, 7.141, 17.856], [4.455, 8.559, 14.234], [5.831, 7.447, 14.915], [1.515, 8.783, 14.243], [1.495, 4.21, 12.163], [8.09, 8.157, 12.392], [2.138, 4.575, 15.253], [3.127, 8.824, 15.764], [2.537, 6.506, 16.465], [8.964, 7.698, 14.516]]}, "run_times": ["melt and quench of 2 cells with the learned potential PET-MAD, 64 runs (164 atoms): 2,049 to 6,253 s each on 4 vCPUs (AMD EPYC, Intel Xeon).", "r²SCAN relaxation in VASP, 128 runs (164 atoms): 1,185 to 4,456 s each on 16 vCPUs (AMD EPYC, Intel Xeon).", "HSE06 single point in VASP, 4 runs (164 atoms): 1,251 to 1,996 s each on 16 vCPUs (AMD EPYC, Intel Xeon)."]}